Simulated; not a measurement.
{"formula": "BaGa2", "space_group": "P6/mmm", "property": "electron–phonon coupling and superconductivity", "method": {"name": "Harmonic phonons and their coupling to the electrons by linear response in r²SCAN, without spin–orbit coupling, and then the isotropic Eliashberg equations, with an assumed μ* of 0.13, the conventional value (arXiv:cond-mat/9604124), which we take at the phonons' root mean square energy", "program": "dft", "known_error": "In our tests on 39 superconductors it gave 0.3 to 5.5 times the measured transition temperature, and typically 1.3 times, on 20 its λ was typically 1.5 times the value inferred from experiment, and a few metals that hardly superconduct, or don't, got transitions of up to 12 K."}, "notes": ["The mesh of phonons stands for a supercell 13 Å wide. The electrons' smearing of 0.4 eV, with which the phonons were calculated, can hide a weak charge-density wave. For the sums over the Fermi surface, the phonons and their coupling were interpolated onto a much denser mesh.", "Our own script gets the gap at 0 K, which is Δ and not 2Δ, from the isotropic transition by Mitrović's fit, the coherence length from that gap, and the penetration depth from λ and the plasma energy, as means over directions for a crystal without defects."], "caution": "The crystal's structure or ground state is in some doubt; see the notes after the results.", "values": {"electron_phonon_coupling_lambda": 0.5, "lambda_by_the_element_that_moves": {"Ba": 0.23, "Ga": 0.28}, "three_lowest_branches_share_of_lambda_percent": 53, "most_strongly_coupled_share_of_the_zone_that_gives_half_of_lambda_percent": 34, "superconducting_temperature_K": 0.79, "superconducting_temperature_at_other_mu_star_K": {"0.10": 1.3, "0.16": 0.41}, "superconducting_temperature_anisotropic_K": 1.0, "superconducting_temperature_by_mcmillans_formula_K": 0.91, "superconducting_temperature_by_allen_and_dynes_formula_K": 0.93, "superconducting_gap_meV": 0.12, "gap_spread_percent": 49, "london_penetration_depth_nm": 83, "coherence_length_nm": 450, "sommerfeld_coefficient_with_phonon_enhancement_mJ_per_K2_per_mol_of_formula_units": 6.5, "states_of_both_spins_at_fermi_level_per_eV_per_atom": 0.62, "plasma_energy_eV": 2.9, "root_mean_square_fermi_speed_1e6_m_per_s": 0.39, "coupling_weighted_logarithmic_mean_phonon_energy_meV": 10, "coupling_weighted_root_mean_square_phonon_energy_meV": 13, "lambda_times_mean_square_phonon_energy_meV2": 89, "phonon_energy_below_which_half_of_lambda_lies_meV": 9.4, "highest_phonon_energy_meV": 25}, "structure": {"cell": {"a": 4.411, "c": 5.14}, "sites": [["Ba", "1a", 0, 0, 0], ["Ga", "2d", "1/3", "2/3", 0.5]], "relaxed_in": "r²SCAN", "starting_structure": "a calculated one from the Materials Project"}, "ground_state": {"method": "r²SCAN", "program": "dft", "energy_above_hull_meV_per_atom": 0, "magnetic_order": "none"}, "notes_on_the_results": {"notes": ["The anisotropic transition temperature is from equations that let the gap vary over the Fermi surface, and follow the density of states away from the Fermi level. At a quarter of that temperature, the middle 90% of the states at the Fermi level have gaps of 0.12 to 0.18 meV, a spread of 49% of their mean.", "With an eighth of the points on the mesh for the Fermi surface, λ comes out 3% higher, and the transition 0.1 K higher. The full mesh's density of states is within 3% of the converged one. The phonons' own mesh wasn't refined. The phonons were calculated directly at none of the wavevectors that would double the primitive cell, so an instability there could be missed.", "The remaining notes are on the crystal's structure and ground state.", "Learned potentials relaxed some other structures of this formula and put them higher, and DFT didn't calculate them, so one may still be lower."]}, "run_times": {"this_property": ["r²SCAN single point (3 atoms, 5×5×5 k-mesh): 6 s on 4 vCPUs (Intel Xeon).", "r²SCAN relaxation (3 atoms, 648 k-points, 4 steps): 12 s on 4 vCPUs (Intel Xeon).", "r²SCAN relaxation (3 atoms, 2,925 k-points, 4 steps): 12 s on 16 vCPUs (Intel Xeon).", "r²SCAN DFPT electron–phonon coupling with its ground state, Boltzmann resistivity and Eliashberg equations (3 atoms, 9×9×9 k-mesh, 3×3×3 q-mesh, 22×22×22 fine k- and q-mesh): 4.5 min on 16 vCPUs (AMD EPYC).", "Together these used 76 vCPU-minutes."]}}